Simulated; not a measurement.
{"series": "A molecule breaks one of a surface atom's bonds (the etchant: HX; the proton's relay: none; the surface: Si(110), with one H on each top Si atom; the site: 1; the bond: to *Si (a back bond); the atom's end groups: X; the atom's bonds to the solid: 3)", "what_changes": "the halogen X", "about": "These values are gathered from the members' own records, and the series may have further members that aren't given here. A pair of members is compared in the methods that have both. The methods disagree on it if two put it in opposite orders, each by more than any stated margin, and it's otherwise too close to tell if one is within that margin. Signs are counted likewise. A percentage is null where the mean size is within the margin. Agreement between methods doesn't show that they're right.", "quantities": [{"quantity": "the barrier from the lowest earlier minimum on the surface to the saddle, in eV", "methods_and_checks": ["Plane-wave PAW DFT on slabs in VASP 6.6.1, with no zero-point terms. A learned potential proposed the structures, r²SCAN+rVV10 converged them, and any other method is a single point on those. Where 17 saddles from the same search were set against experiments, mostly for small molecules on silicon and metals, r²SCAN+rVV10's energy from the gas was off by 0.38 eV on average (70% of their mean size), and too low in 16. Against seven measured activation energies of eliminations from silanes, halodisilanes and germanes in the gas, r²SCAN+rVV10 with zero-point terms was off by 0.18 eV on average (8%), and missed our mark on the changes between like reactions (0.28 eV off, or about 100% of their mean size). On those molecules ωB97M-V (7%) and CCSD(T) (5%) met our marks. The highest step of one atom's removal didn't predict the measured activation energies of eight whole etches of Si and SiO₂, and missed our mark. Three of those, all by halogens or their atoms, had a stage for which no path to a stable product was found, and the other five were off by 0.8 eV on average (about 80%). These checks, and any counts of repeated searches, are from calculations in our DFT code, another code. The quickest 26 of 28 steps that were searched afresh in both codes had the same sort of outcome, though in one a search found only a part of the path. Their r²SCAN+rVV10 barriers and other energies differed by a mean 0.018 eV (under 2%), and by at most 0.05 eV but for two reaction energies (0.13 and 0.28 eV), whose searches probably found different products. The other 2 weren't compared. RPBE has no dispersion term, so can put a state that dispersion binds, as it does a large adsorbed molecule, far too high. The methods' agreement is therefore also counted without it. A value “on a cluster” is a hybrid's on the slab, corrected to the named method on a cluster that is cut from it, and so isn't independent of that hybrid's."], "members": [{"member": "F", "r²SCAN+rVV10": 1.75, "CCSD(T) on a cluster": 2.05, "HSE06-D3(BJ)": 1.87, "rev-vdW-DF2": 1.69, "RPBE": 1.87, "ωB97M-V on a cluster": 1.89}, {"member": "Cl", "r²SCAN+rVV10": 2.27, "CCSD(T) on a cluster": 2.52, "HSE06-D3(BJ)": 2.28, "rev-vdW-DF2": 2.11, "RPBE": 2.44, "ωB97M-V on a cluster": 2.4}, {"member": "Br", "r²SCAN+rVV10": 2.32, "CCSD(T) on a cluster": 2.57, "HSE06-D3(BJ)": 2.32, "rev-vdW-DF2": 2.14, "RPBE": 2.46, "ωB97M-V on a cluster": 2.48}, {"member": "I", "r²SCAN+rVV10": 2.52, "CCSD(T) on a cluster": 2.77, "HSE06-D3(BJ)": 2.51, "rev-vdW-DF2": 2.27, "RPBE": 2.6, "ωB97M-V on a cluster": 2.86}], "agreement": {"margin": 0.03, "all methods but CCSD(T) on a cluster and RPBE and ωB97M-V on a cluster": {"on_each_member's_sign": {"agree": 4, "disagree": 0}, "on_each_pair's_order": {"agree": 5, "disagree": 0, "too_close_to_tell": 1}}, "all methods": {"on_each_member's_sign": {"agree": 4, "disagree": 0}, "on_each_pair's_order": {"agree": 5, "disagree": 0, "too_close_to_tell": 1}}, "HSE06-D3(BJ) against r²SCAN+rVV10": {"on_each_member's_sign": {"agree": 4, "disagree": 0}, "on_each_pair's_order": {"agree": 6, "disagree": 0}, "mean_difference": 0.03, "mean_absolute_difference_as_percent_of_the_mean_size": 1.6, "mean_absolute_difference_in_changes_between_members_as_percent_of_their_mean_size": 16.9}, "rev-vdW-DF2 against r²SCAN+rVV10": {"on_each_member's_sign": {"agree": 4, "disagree": 0}, "on_each_pair's_order": {"agree": 5, "disagree": 0, "too_close_to_tell": 1}, "mean_difference": -0.162, "mean_absolute_difference_as_percent_of_the_mean_size": 7.3, "mean_absolute_difference_in_changes_between_members_as_percent_of_their_mean_size": 25.0}, "CCSD(T) on a cluster against r²SCAN+rVV10": {"on_each_member's_sign": {"agree": 4, "disagree": 0}, "on_each_pair's_order": {"agree": 6, "disagree": 0}, "mean_difference": 0.262, "mean_absolute_difference_as_percent_of_the_mean_size": 11.9, "mean_absolute_difference_in_changes_between_members_as_percent_of_their_mean_size": 6.4}, "RPBE against r²SCAN+rVV10": {"on_each_member's_sign": {"agree": 4, "disagree": 0}, "on_each_pair's_order": {"agree": 5, "disagree": 0, "too_close_to_tell": 1}, "mean_difference": 0.128, "mean_absolute_difference_as_percent_of_the_mean_size": 5.8, "mean_absolute_difference_in_changes_between_members_as_percent_of_their_mean_size": 12.3}, "ωB97M-V on a cluster against r²SCAN+rVV10": {"on_each_member's_sign": {"agree": 4, "disagree": 0}, "on_each_pair's_order": {"agree": 6, "disagree": 0}, "mean_difference": 0.192, "mean_absolute_difference_as_percent_of_the_mean_size": 8.7, "mean_absolute_difference_in_changes_between_members_as_percent_of_their_mean_size": 27.5}}}, {"quantity": "the largest rise on the whole way from the reactants to the products, any desorption included, in eV", "methods_and_checks": ["Plane-wave PAW DFT on slabs in VASP 6.6.1, with no zero-point terms. A learned potential proposed the structures, r²SCAN+rVV10 converged them, and any other method is a single point on those. Where 17 saddles from the same search were set against experiments, mostly for small molecules on silicon and metals, r²SCAN+rVV10's energy from the gas was off by 0.38 eV on average (70% of their mean size), and too low in 16. Against seven measured activation energies of eliminations from silanes, halodisilanes and germanes in the gas, r²SCAN+rVV10 with zero-point terms was off by 0.18 eV on average (8%), and missed our mark on the changes between like reactions (0.28 eV off, or about 100% of their mean size). On those molecules ωB97M-V (7%) and CCSD(T) (5%) met our marks. The highest step of one atom's removal didn't predict the measured activation energies of eight whole etches of Si and SiO₂, and missed our mark. Three of those, all by halogens or their atoms, had a stage for which no path to a stable product was found, and the other five were off by 0.8 eV on average (about 80%). These checks, and any counts of repeated searches, are from calculations in our DFT code, another code. The quickest 26 of 28 steps that were searched afresh in both codes had the same sort of outcome, though in one a search found only a part of the path. Their r²SCAN+rVV10 barriers and other energies differed by a mean 0.018 eV (under 2%), and by at most 0.05 eV but for two reaction energies (0.13 and 0.28 eV), whose searches probably found different products. The other 2 weren't compared. RPBE has no dispersion term, so can put a state that dispersion binds, as it does a large adsorbed molecule, far too high. The methods' agreement is therefore also counted without it. A value “on a cluster” is a hybrid's on the slab, corrected to the named method on a cluster that is cut from it, and so isn't independent of that hybrid's."], "members": [{"member": "F", "r²SCAN+rVV10": 1.75, "CCSD(T) on a cluster": 2.05, "HSE06-D3(BJ)": 1.87, "rev-vdW-DF2": 1.69, "RPBE": 1.87, "ωB97M-V on a cluster": 1.89}, {"member": "Cl", "r²SCAN+rVV10": 2.27, "CCSD(T) on a cluster": 2.52, "HSE06-D3(BJ)": 2.28, "rev-vdW-DF2": 2.11, "RPBE": 2.44, "ωB97M-V on a cluster": 2.4}, {"member": "Br", "r²SCAN+rVV10": 2.32, "CCSD(T) on a cluster": 2.57, "HSE06-D3(BJ)": 2.32, "rev-vdW-DF2": 2.14, "RPBE": 2.46, "ωB97M-V on a cluster": 2.48}, {"member": "I", "r²SCAN+rVV10": 2.52, "CCSD(T) on a cluster": 2.77, "HSE06-D3(BJ)": 2.51, "rev-vdW-DF2": 2.27, "RPBE": 2.68, "ωB97M-V on a cluster": 2.86}], "agreement": {"margin": 0.03, "all methods but CCSD(T) on a cluster and RPBE and ωB97M-V on a cluster": {"on_each_member's_sign": {"agree": 4, "disagree": 0}, "on_each_pair's_order": {"agree": 5, "disagree": 0, "too_close_to_tell": 1}}, "all methods": {"on_each_member's_sign": {"agree": 4, "disagree": 0}, "on_each_pair's_order": {"agree": 5, "disagree": 0, "too_close_to_tell": 1}}, "HSE06-D3(BJ) against r²SCAN+rVV10": {"on_each_member's_sign": {"agree": 4, "disagree": 0}, "on_each_pair's_order": {"agree": 6, "disagree": 0}, "mean_difference": 0.03, "mean_absolute_difference_as_percent_of_the_mean_size": 1.6, "mean_absolute_difference_in_changes_between_members_as_percent_of_their_mean_size": 16.9}, "rev-vdW-DF2 against r²SCAN+rVV10": {"on_each_member's_sign": {"agree": 4, "disagree": 0}, "on_each_pair's_order": {"agree": 5, "disagree": 0, "too_close_to_tell": 1}, "mean_difference": -0.162, "mean_absolute_difference_as_percent_of_the_mean_size": 7.3, "mean_absolute_difference_in_changes_between_members_as_percent_of_their_mean_size": 25.0}, "CCSD(T) on a cluster against r²SCAN+rVV10": {"on_each_member's_sign": {"agree": 4, "disagree": 0}, "on_each_pair's_order": {"agree": 6, "disagree": 0}, "mean_difference": 0.262, "mean_absolute_difference_as_percent_of_the_mean_size": 11.9, "mean_absolute_difference_in_changes_between_members_as_percent_of_their_mean_size": 6.4}, "RPBE against r²SCAN+rVV10": {"on_each_member's_sign": {"agree": 4, "disagree": 0}, "on_each_pair's_order": {"agree": 5, "disagree": 0, "too_close_to_tell": 1}, "mean_difference": 0.148, "mean_absolute_difference_as_percent_of_the_mean_size": 6.7, "mean_absolute_difference_in_changes_between_members_as_percent_of_their_mean_size": 7.2}, "ωB97M-V on a cluster against r²SCAN+rVV10": {"on_each_member's_sign": {"agree": 4, "disagree": 0}, "on_each_pair's_order": {"agree": 6, "disagree": 0}, "mean_difference": 0.192, "mean_absolute_difference_as_percent_of_the_mean_size": 8.7, "mean_absolute_difference_in_changes_between_members_as_percent_of_their_mean_size": 27.5}}}, {"quantity": "the saddle's energy from the gas, in eV", "methods_and_checks": ["Plane-wave PAW DFT on slabs in VASP 6.6.1, with no zero-point terms. A learned potential proposed the structures, r²SCAN+rVV10 converged them, and any other method is a single point on those. Where 17 saddles from the same search were set against experiments, mostly for small molecules on silicon and metals, r²SCAN+rVV10's energy from the gas was off by 0.38 eV on average (70% of their mean size), and too low in 16. Against seven measured activation energies of eliminations from silanes, halodisilanes and germanes in the gas, r²SCAN+rVV10 with zero-point terms was off by 0.18 eV on average (8%), and missed our mark on the changes between like reactions (0.28 eV off, or about 100% of their mean size). On those molecules ωB97M-V (7%) and CCSD(T) (5%) met our marks. The highest step of one atom's removal didn't predict the measured activation energies of eight whole etches of Si and SiO₂, and missed our mark. Three of those, all by halogens or their atoms, had a stage for which no path to a stable product was found, and the other five were off by 0.8 eV on average (about 80%). These checks, and any counts of repeated searches, are from calculations in our DFT code, another code. The quickest 26 of 28 steps that were searched afresh in both codes had the same sort of outcome, though in one a search found only a part of the path. Their r²SCAN+rVV10 barriers and other energies differed by a mean 0.018 eV (under 2%), and by at most 0.05 eV but for two reaction energies (0.13 and 0.28 eV), whose searches probably found different products. The other 2 weren't compared. RPBE has no dispersion term, so can put a state that dispersion binds, as it does a large adsorbed molecule, far too high. The methods' agreement is therefore also counted without it. A value “on a cluster” is a hybrid's on the slab, corrected to the named method on a cluster that is cut from it, and so isn't independent of that hybrid's."], "members": [{"member": "F", "r²SCAN+rVV10": 1.45, "CCSD(T) on a cluster": 1.79, "HSE06-D3(BJ)": 1.6, "rev-vdW-DF2": 1.42, "RPBE": 1.79, "ωB97M-V on a cluster": 1.63}, {"member": "Cl", "r²SCAN+rVV10": 2.09, "CCSD(T) on a cluster": 2.35, "HSE06-D3(BJ)": 2.07, "rev-vdW-DF2": 1.93, "RPBE": 2.44, "ωB97M-V on a cluster": 2.23}, {"member": "Br", "r²SCAN+rVV10": 2.12, "CCSD(T) on a cluster": 2.35, "HSE06-D3(BJ)": 2.05, "rev-vdW-DF2": 1.91, "RPBE": 2.48, "ωB97M-V on a cluster": 2.27}, {"member": "I", "r²SCAN+rVV10": 2.32, "CCSD(T) on a cluster": 2.54, "HSE06-D3(BJ)": 2.24, "rev-vdW-DF2": 2.05, "RPBE": 2.68, "ωB97M-V on a cluster": 2.64}], "agreement": {"margin": 0.03, "all methods but CCSD(T) on a cluster and RPBE and ωB97M-V on a cluster": {"on_each_member's_sign": {"agree": 4, "disagree": 0}, "on_each_pair's_order": {"agree": 5, "disagree": 0, "too_close_to_tell": 1}}, "all methods": {"on_each_member's_sign": {"agree": 4, "disagree": 0}, "on_each_pair's_order": {"agree": 5, "disagree": 0, "too_close_to_tell": 1}}, "HSE06-D3(BJ) against r²SCAN+rVV10": {"on_each_member's_sign": {"agree": 4, "disagree": 0}, "on_each_pair's_order": {"agree": 5, "disagree": 0, "too_close_to_tell": 1}, "mean_difference": -0.005, "mean_absolute_difference_as_percent_of_the_mean_size": 4.0, "mean_absolute_difference_in_changes_between_members_as_percent_of_their_mean_size": 28.0}, "rev-vdW-DF2 against r²SCAN+rVV10": {"on_each_member's_sign": {"agree": 4, "disagree": 0}, "on_each_pair's_order": {"agree": 5, "disagree": 0, "too_close_to_tell": 1}, "mean_difference": -0.168, "mean_absolute_difference_as_percent_of_the_mean_size": 8.4, "mean_absolute_difference_in_changes_between_members_as_percent_of_their_mean_size": 29.2}, "CCSD(T) on a cluster against r²SCAN+rVV10": {"on_each_member's_sign": {"agree": 4, "disagree": 0}, "on_each_pair's_order": {"agree": 5, "disagree": 0, "too_close_to_tell": 1}, "mean_difference": 0.263, "mean_absolute_difference_as_percent_of_the_mean_size": 13.2, "mean_absolute_difference_in_changes_between_members_as_percent_of_their_mean_size": 14.8}, "RPBE against r²SCAN+rVV10": {"on_each_member's_sign": {"agree": 4, "disagree": 0}, "on_each_pair's_order": {"agree": 5, "disagree": 0, "too_close_to_tell": 1}, "mean_difference": 0.353, "mean_absolute_difference_as_percent_of_the_mean_size": 17.7, "mean_absolute_difference_in_changes_between_members_as_percent_of_their_mean_size": 2.7}, "ωB97M-V on a cluster against r²SCAN+rVV10": {"on_each_member's_sign": {"agree": 4, "disagree": 0}, "on_each_pair's_order": {"agree": 5, "disagree": 0, "too_close_to_tell": 1}, "mean_difference": 0.198, "mean_absolute_difference_as_percent_of_the_mean_size": 9.9, "mean_absolute_difference_in_changes_between_members_as_percent_of_their_mean_size": 21.6}}}, {"quantity": "the adsorption energy, in eV", "methods_and_checks": ["Plane-wave PAW DFT on slabs in VASP 6.6.1, with no zero-point terms. A learned potential proposed the structures, r²SCAN+rVV10 converged them, and any other method is a single point on those. Where 17 saddles from the same search were set against experiments, mostly for small molecules on silicon and metals, r²SCAN+rVV10's energy from the gas was off by 0.38 eV on average (70% of their mean size), and too low in 16. Against seven measured activation energies of eliminations from silanes, halodisilanes and germanes in the gas, r²SCAN+rVV10 with zero-point terms was off by 0.18 eV on average (8%), and missed our mark on the changes between like reactions (0.28 eV off, or about 100% of their mean size). On those molecules ωB97M-V (7%) and CCSD(T) (5%) met our marks. The highest step of one atom's removal didn't predict the measured activation energies of eight whole etches of Si and SiO₂, and missed our mark. Three of those, all by halogens or their atoms, had a stage for which no path to a stable product was found, and the other five were off by 0.8 eV on average (about 80%). These checks, and any counts of repeated searches, are from calculations in our DFT code, another code. The quickest 26 of 28 steps that were searched afresh in both codes had the same sort of outcome, though in one a search found only a part of the path. Their r²SCAN+rVV10 barriers and other energies differed by a mean 0.018 eV (under 2%), and by at most 0.05 eV but for two reaction energies (0.13 and 0.28 eV), whose searches probably found different products. The other 2 weren't compared. RPBE has no dispersion term, so can put a state that dispersion binds, as it does a large adsorbed molecule, far too high. The methods' agreement is therefore also counted without it. A value “on a cluster” is a hybrid's on the slab, corrected to the named method on a cluster that is cut from it, and so isn't independent of that hybrid's."], "members": [{"member": "F", "r²SCAN+rVV10": -0.3, "CCSD(T) on a cluster": -0.25, "HSE06-D3(BJ)": -0.27, "rev-vdW-DF2": -0.27, "RPBE": -0.09, "ωB97M-V on a cluster": -0.26}, {"member": "Cl", "r²SCAN+rVV10": -0.17, "CCSD(T) on a cluster": -0.17, "HSE06-D3(BJ)": -0.2, "rev-vdW-DF2": -0.18, "RPBE": 0.0, "ωB97M-V on a cluster": -0.17}, {"member": "Br", "r²SCAN+rVV10": -0.21, "CCSD(T) on a cluster": -0.21, "HSE06-D3(BJ)": -0.27, "rev-vdW-DF2": -0.22, "RPBE": 0.02, "ωB97M-V on a cluster": -0.21}, {"member": "I", "r²SCAN+rVV10": -0.2, "CCSD(T) on a cluster": -0.23, "HSE06-D3(BJ)": -0.27, "rev-vdW-DF2": -0.22, "RPBE": 0.08, "ωB97M-V on a cluster": -0.22}], "agreement": {"margin": 0.03, "all methods but CCSD(T) on a cluster and RPBE and ωB97M-V on a cluster": {"on_each_member's_sign": {"agree": 4, "disagree": 0}, "on_each_pair's_order": {"agree": 2, "disagree": 0, "too_close_to_tell": 4}}, "all methods": {"on_each_member's_sign": {"agree": 1, "disagree": 1, "too_close_to_tell": 2}, "on_each_pair's_order": {"agree": 1, "disagree": 1, "too_close_to_tell": 4}}, "HSE06-D3(BJ) against r²SCAN+rVV10": {"on_each_member's_sign": {"agree": 4, "disagree": 0}, "on_each_pair's_order": {"agree": 2, "disagree": 0, "too_close_to_tell": 4}, "mean_difference": -0.0325, "mean_absolute_difference_as_percent_of_the_mean_size": 21.6, "mean_absolute_difference_in_changes_between_members_as_percent_of_their_mean_size": 82.5}, "rev-vdW-DF2 against r²SCAN+rVV10": {"on_each_member's_sign": {"agree": 4, "disagree": 0}, "on_each_pair's_order": {"agree": 4, "disagree": 0, "too_close_to_tell": 2}, "mean_difference": -0.0025, "mean_absolute_difference_as_percent_of_the_mean_size": 8.0, "mean_absolute_difference_in_changes_between_members_as_percent_of_their_mean_size": 37.5}, "CCSD(T) on a cluster against r²SCAN+rVV10": {"on_each_member's_sign": {"agree": 4, "disagree": 0}, "on_each_pair's_order": {"agree": 3, "disagree": 0, "too_close_to_tell": 3}, "mean_difference": 0.005, "mean_absolute_difference_as_percent_of_the_mean_size": 9.1, "mean_absolute_difference_in_changes_between_members_as_percent_of_their_mean_size": 60.0}, "RPBE against r²SCAN+rVV10": {"on_each_member's_sign": {"agree": 1, "disagree": 1, "too_close_to_tell": 2}, "on_each_pair's_order": {"agree": 3, "disagree": 0, "too_close_to_tell": 3}, "mean_difference": 0.223, "mean_absolute_difference_as_percent_of_the_mean_size": 101.1, "mean_absolute_difference_in_changes_between_members_as_percent_of_their_mean_size": 87.5}, "ωB97M-V on a cluster against r²SCAN+rVV10": {"on_each_member's_sign": {"agree": 4, "disagree": 0}, "on_each_pair's_order": {"agree": 4, "disagree": 0, "too_close_to_tell": 2}, "mean_difference": 0.005, "mean_absolute_difference_as_percent_of_the_mean_size": 6.8, "mean_absolute_difference_in_changes_between_members_as_percent_of_their_mean_size": 45.0}}}, {"quantity": "the reaction energy, in eV", "methods_and_checks": ["Plane-wave PAW DFT on slabs in VASP 6.6.1, with no zero-point terms. A learned potential proposed the structures, r²SCAN+rVV10 converged them, and any other method is a single point on those. Where 17 saddles from the same search were set against experiments, mostly for small molecules on silicon and metals, r²SCAN+rVV10's energy from the gas was off by 0.38 eV on average (70% of their mean size), and too low in 16. Against seven measured activation energies of eliminations from silanes, halodisilanes and germanes in the gas, r²SCAN+rVV10 with zero-point terms was off by 0.18 eV on average (8%), and missed our mark on the changes between like reactions (0.28 eV off, or about 100% of their mean size). On those molecules ωB97M-V (7%) and CCSD(T) (5%) met our marks. The highest step of one atom's removal didn't predict the measured activation energies of eight whole etches of Si and SiO₂, and missed our mark. Three of those, all by halogens or their atoms, had a stage for which no path to a stable product was found, and the other five were off by 0.8 eV on average (about 80%). These checks, and any counts of repeated searches, are from calculations in our DFT code, another code. The quickest 26 of 28 steps that were searched afresh in both codes had the same sort of outcome, though in one a search found only a part of the path. Their r²SCAN+rVV10 barriers and other energies differed by a mean 0.018 eV (under 2%), and by at most 0.05 eV but for two reaction energies (0.13 and 0.28 eV), whose searches probably found different products. The other 2 weren't compared. RPBE has no dispersion term, so can put a state that dispersion binds, as it does a large adsorbed molecule, far too high. The methods' agreement is therefore also counted without it. A value “on a cluster” is a hybrid's on the slab, corrected to the named method on a cluster that is cut from it, and so isn't independent of that hybrid's."], "members": [{"member": "F", "r²SCAN+rVV10": -1.01, "CCSD(T) on a cluster": -0.94, "HSE06-D3(BJ)": -0.78, "rev-vdW-DF2": -0.89, "RPBE": -0.66, "ωB97M-V on a cluster": -1.01}, {"member": "Cl", "r²SCAN+rVV10": -0.46, "CCSD(T) on a cluster": -0.39, "HSE06-D3(BJ)": -0.36, "rev-vdW-DF2": -0.44, "RPBE": -0.1, "ωB97M-V on a cluster": -0.5}, {"member": "Br", "r²SCAN+rVV10": -0.43, "CCSD(T) on a cluster": -0.39, "HSE06-D3(BJ)": -0.38, "rev-vdW-DF2": -0.43, "RPBE": -0.05, "ωB97M-V on a cluster": -0.48}, {"member": "I", "r²SCAN+rVV10": -0.3, "CCSD(T) on a cluster": -0.29, "HSE06-D3(BJ)": -0.34, "rev-vdW-DF2": -0.33, "RPBE": 0.13, "ωB97M-V on a cluster": -0.39}], "agreement": {"margin": 0.03, "all methods but CCSD(T) on a cluster and RPBE and ωB97M-V on a cluster": {"on_each_member's_sign": {"agree": 4, "disagree": 0}, "on_each_pair's_order": {"agree": 4, "disagree": 0, "too_close_to_tell": 2}}, "all methods": {"on_each_member's_sign": {"agree": 3, "disagree": 1}, "on_each_pair's_order": {"agree": 4, "disagree": 0, "too_close_to_tell": 2}}, "HSE06-D3(BJ) against r²SCAN+rVV10": {"on_each_member's_sign": {"agree": 4, "disagree": 0}, "on_each_pair's_order": {"agree": 4, "disagree": 0, "too_close_to_tell": 2}, "mean_difference": 0.085, "mean_absolute_difference_as_percent_of_the_mean_size": 19.1, "mean_absolute_difference_in_changes_between_members_as_percent_of_their_mean_size": 39.8}, "rev-vdW-DF2 against r²SCAN+rVV10": {"on_each_member's_sign": {"agree": 4, "disagree": 0}, "on_each_pair's_order": {"agree": 5, "disagree": 0, "too_close_to_tell": 1}, "mean_difference": 0.0275, "mean_absolute_difference_as_percent_of_the_mean_size": 7.7, "mean_absolute_difference_in_changes_between_members_as_percent_of_their_mean_size": 21.8}, "CCSD(T) on a cluster against r²SCAN+rVV10": {"on_each_member's_sign": {"agree": 4, "disagree": 0}, "on_each_pair's_order": {"agree": 5, "disagree": 0, "too_close_to_tell": 1}, "mean_difference": 0.0475, "mean_absolute_difference_as_percent_of_the_mean_size": 8.6, "mean_absolute_difference_in_changes_between_members_as_percent_of_their_mean_size": 9.7}, "RPBE against r²SCAN+rVV10": {"on_each_member's_sign": {"agree": 3, "disagree": 1}, "on_each_pair's_order": {"agree": 5, "disagree": 0, "too_close_to_tell": 1}, "mean_difference": 0.38, "mean_absolute_difference_as_percent_of_the_mean_size": 69.1, "mean_absolute_difference_in_changes_between_members_as_percent_of_their_mean_size": 12.0}, "ωB97M-V on a cluster against r²SCAN+rVV10": {"on_each_member's_sign": {"agree": 4, "disagree": 0}, "on_each_pair's_order": {"agree": 5, "disagree": 0, "too_close_to_tell": 1}, "mean_difference": -0.045, "mean_absolute_difference_as_percent_of_the_mean_size": 8.2, "mean_absolute_difference_in_changes_between_members_as_percent_of_their_mean_size": 13.0}}}]}